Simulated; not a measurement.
{"series": "The intrinsic stacking fault on (1 1 1) in fcc Cu(1−x)Ag(x)", "what_changes": "the composition", "about": "These values are gathered from the members' own records, and the series may have further members that aren't given here. A pair of members is compared in the methods that have both. The methods disagree on it if two put it in opposite orders, each by more than any stated margin, and it's otherwise too close to tell if one is within that margin. Signs are counted likewise. A percentage is null where the mean size is within the margin. Agreement between methods doesn't show that they're right.", "quantities": [{"quantity": "the fault's energy, in mJ/m²", "methods_and_checks": ["r²SCAN relaxed a member in the DFT code, with plane waves and PAW, and any other functional is a single point on that structure, scaled to its own volume but for HSE06 and TASK. The changes from the pure host missed their check against six measured alloys, of Cu, Ag, Ni and Ge. All fell, as measured, but five fell too far, and the median error was 91% (19 mJ/m²). In Cu that can take the energy below zero, where the measured ones stay positive. The one semiconductor was GeSi, whose measured change is within its own error. Real alloys needn't be random."], "members": [{"member": "x = 0", "r2SCAN": 48.1, "PBEsol": 46.1, "RPBE": 36.2}, {"member": "x = 0.083", "note": "Its 3 quasirandom cells span 3.0 mJ/m².", "r2SCAN": 45.4, "PBEsol": 44.9, "RPBE": 34.2}, {"member": "x = 0.25", "note": "Its 3 quasirandom cells span 1.4 mJ/m².", "r2SCAN": 33.9, "PBEsol": 36.4, "RPBE": 26.4}], "agreement": {"margin": 3.0, "all methods": {"on_each_member's_sign": {"agree": 3, "disagree": 0}, "on_each_pair's_order": {"agree": 2, "disagree": 0, "too_close_to_tell": 1}}, "PBEsol against r2SCAN": {"on_each_member's_sign": {"agree": 3, "disagree": 0}, "on_each_pair's_order": {"agree": 2, "disagree": 0, "too_close_to_tell": 1}, "mean_difference": 0.0, "mean_absolute_difference_as_percent_of_the_mean_size": 3.9, "mean_absolute_difference_in_changes_between_members_as_percent_of_their_mean_size": 31.7}, "RPBE against r2SCAN": {"on_each_member's_sign": {"agree": 3, "disagree": 0}, "on_each_pair's_order": {"agree": 2, "disagree": 0, "too_close_to_tell": 1}, "mean_difference": -10.2, "mean_absolute_difference_as_percent_of_the_mean_size": 24.0, "mean_absolute_difference_in_changes_between_members_as_percent_of_their_mean_size": 31.0}}}]}